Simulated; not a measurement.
{"formula": "V3Mn", "space_group": "Cmcm", "property": "plasma frequency and Fermi velocity", "method": {"name": "r²SCAN", "program": "The DFT code and BoltzTraP2 26.3.1", "known_error": "In our tests on 28 metals, its plasma frequencies missed the measured ones by 13% in the median and were mostly too high, most of all in the magnets Fe and FeSn, at 1.7 and 2.6 times the measured."}, "notes": ["BoltzTraP2 interpolated the bands from 326 irreducible k-points. The sums over the Fermi surface are at 300 K, without spin–orbit coupling. The plasma frequency is Drude's, unscreened. All electrons are taken to have one mean free path λ, which isn't calculated. Correlations that make electrons heavier are left out.", "These are the figures of the magnetic order that is given, and can change much with that order.", "The remaining notes are on the crystal's structure and ground state.", "r²SCAN can give a metal moments that are too large, or that the real one lacks, and can choose the wrong order."], "values": {"plasma_frequency_eV": 5.62, "rms_fermi_velocity_1e5_m_per_s": 4.17, "resistivity_times_mean_free_path_1e-16_ohm_m2": 6.9, "lowest_plasma_frequency_eV": 5.44, "highest_plasma_frequency_eV": 5.88, "resistivity_times_mean_free_path_along_best_axis_1e-16_ohm_m2": 6.05, "resistivity_times_mean_free_path_along_worst_axis_1e-16_ohm_m2": 7.48}, "structure": {"cell": {"a": 8.303, "b": 8.407, "c": 2.954}, "sites": [["V", "4c", 0, 0.1252, 0.25], ["V", "8g", 0.2465, 0.3749, 0.25], ["Mn", "4c", 0, 0.6265, 0.25]], "relaxed_in": "r²SCAN", "starting_structure": "a calculated one from the Alexandria database"}, "ground_state": {"method": "r²SCAN", "program": "dft", "energy_above_hull_meV_per_atom": 50, "magnetic_order": "antiferromagnetic"}, "notes_on_the_results": {"notes": ["The plasma frequency is 5.88 eV along c, 5.53 along a and 5.44 along b, with a root mean square of 5.62. On their own k-mesh, these sums have 0.90 states per eV and atom at the Fermi level.", "The resistivity times λ is 6.05 × 10⁻¹⁶ Ω m² along c, 7.36 along a and 7.48 along b, with a harmonic mean of 6.90.", "The remaining notes are on the crystal's structure and ground state.", "Another structure of this formula, one from Alexandria in space group Immm, lies 33 meV per atom below the crystal."]}, "run_times": {"this_property": ["r²SCAN single point with band energies, 3 runs (8 atoms, 900 k-points, spin-polarised): from 29 s (bands at 326 k-points) to 70 s (bands at 320 k-points) on 16 vCPUs (Intel Xeon), summing to 2.2 min.", "BoltzTraP2, band interpolation and Boltzmann transport, 2 runs (8 atoms, 18 bands): 5 s (126 irreducible k-points) and 9 s (326 irreducible k-points) on 4 vCPUs (AMD EPYC).", "Together these used 36 vCPU-minutes."]}}